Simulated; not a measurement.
{"formula": "Pd6Cu2In", "space_group": "C2/m", "property": "plasma frequency and Fermi velocity", "method": {"name": "r²SCAN", "program": "The DFT code and BoltzTraP2 26.3.1", "known_error": "In our tests on 28 metals, its plasma frequencies missed the measured ones by 13% in the median and were mostly too high, most of all in the magnets Fe and FeSn, at 1.7 and 2.6 times the measured."}, "notes": ["BoltzTraP2 interpolated the bands from 3588 irreducible k-points. The sums over the Fermi surface are at 300 K, without spin–orbit coupling. The plasma frequency is Drude's, unscreened. All electrons are taken to have one mean free path λ, which isn't calculated. Correlations that make electrons heavier are left out."], "structure": {"cell": {"a": 8.433, "b": 3.989, "c": 8.141, "beta": 104.7}, "sites": [["Pd", "4i", 0.0045, 0, 0.3309], ["Pd", "4i", 0.334, 0, 0.4463], ["Pd", "4i", 0.3374, 0, 0.1116], ["Cu", "4i", 0.3218, 0, 0.7665], ["In", "2a", 0, 0, 0]], "relaxed_in": "r²SCAN", "starting_structure": "a calculated one from the Alexandria database"}, "values": {"plasma_frequency_eV": 4.08, "rms_fermi_velocity_1e5_m_per_s": 3.98, "resistivity_times_mean_free_path_1e-16_ohm_m2": 14.8, "lowest_plasma_frequency_eV": 3.69, "highest_plasma_frequency_eV": 4.61, "resistivity_times_mean_free_path_along_best_axis_1e-16_ohm_m2": 12.9, "resistivity_times_mean_free_path_along_worst_axis_1e-16_ohm_m2": 16.8}, "ground_state": {"method": "r²SCAN", "program": "dft", "energy_above_hull_meV_per_atom": 43, "magnetic_order": "none"}, "notes_on_the_results": {"notes": ["The plasma frequency is 4.61 eV at 7° from c, 3.87 along b and 3.69 at 7° from the normal to the bc plane, with a root mean square of 4.08. On their own k-mesh, these sums have 0.59 states per eV and atom at the Fermi level.", "The resistivity times λ is 12.9 × 10⁻¹⁶ Ω m² at 11° from c, 15.3 along b and 16.8 at 11° from the normal to the bc plane, with a harmonic mean of 14.8."]}, "run_times": {"this_property": ["r²SCAN single point with band energies, 11 runs (9 atoms, 320 k-points): from 11 s (bands at 431 k-points) to 25 s (bands at 897 k-points) on 16 vCPUs (AMD EPYC), summing to 3.2 min.", "BoltzTraP2, band interpolation and Boltzmann transport, 3 runs (9 atoms, 6 bands): from 11 s (164 irreducible k-points) to 18 s (431 irreducible k-points) on 4 vCPUs (AMD EPYC), summing to 46 s.", "BoltzTraP2, band interpolation and Boltzmann transport (9 atoms, 6 bands, 3,588 irreducible k-points): 61 s on 32 vCPUs (AMD EPYC).", "Together these used 86 vCPU-minutes."]}}